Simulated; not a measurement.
{"formula": "GaSe", "space_group": "P6_3/mmc", "property": "large polarons", "method": {"name": "r²SCAN+rVV10, by Fröhlich's model and Feynman's solution of it, from the band masses, the Born charges and the vibrations at Γ, with the response to a field in r²SCAN", "program": "dft", "known_error": "In our tests on six simple semiconductors and halides, the electrons' coupling lay within 20% of the value that follows from measurements in five (listed by Devreese, arXiv:cond-mat/0004497) and was half of it in CuCl (whose measured phonon we took from memory), and holes, edges of d or f bands and compounds of Pb, Bi or Po weren't tested."}, "notes": ["Spin–orbit coupling is left out. Where the edge is made of the p, d or f levels of Se, it can change a mass severalfold, and the other values change with the mass.", "Masses are in electron masses, at the polar phonons' energy from each band edge, and α is the Fröhlich coupling. The model leaves out short-range forces, which can trap a carrier whatever its α.", "The remaining notes are on the crystal's structure and ground state.", "The gap in r²SCAN+rVV10 is typically 20 to 30% too narrow, by our tests."], "caution": "Some of these results are doubtful; see the notes after them.", "values": {"electron_frohlich_coupling": null, "electron_polaron_binding_meV": null, "electron_polaron_mass_m_e": null, "hole_frohlich_coupling": 0.539, "hole_polaron_binding_meV": 17, "hole_polaron_mass_m_e": 0.39, "mean_longitudinal_polar_phonon_meV": 31}, "structure": {"cell": {"a": 3.754, "c": 16.118}, "sites": [["Ga", "4f", "1/3", "2/3", 0.1746], ["Se", "4f", "1/3", "2/3", 0.6027]], "relaxed_in": "r²SCAN+rVV10", "starting_structure": "a measured one from the Crystallography Open Database"}, "ground_state": {"method": "r²SCAN+rVV10", "program": "dft", "energy_above_hull_meV_per_atom": 0, "magnetic_order": "none"}, "notes_on_the_results": {"notes": ["ε∞ is 6.78 and ε₀ is 8.86, and 1/ε∞ − 1/ε₀, as a mean over directions, is 0.0327. The longitudinal polar modes that screen most lie at about 30 meV.", "Electrons, at Γ: the conductivity mass is 0.14, and α uses ⟨√m⟩² = 0.14. Summed over the polar modes, α is 0.26, and with a mean phonon of 31 meV the length √(ħ/2mω) is 29.4 Å. The polaron is bound by 8.0 meV, and its mass is 0.15. None of these numbers for the electrons counts as a value, since in r²SCAN+rVV10 another valley, or a flat stretch of the band, lies within 0.05 eV of their edge, and the model leaves that out.", "Holes, at Γ: the conductivity mass is 0.34, and α uses ⟨√m⟩² = 0.54. Summed over the polar modes, α is 0.54, and with a mean phonon of 31 meV the length √(ħ/2mω) is 15.2 Å. The polaron is bound by 16.7 meV, and its mass is 0.39. With the band's anisotropy, the coupling is taken to add to the polaron's mass as α = 0.81 would in a round band. By direction and band, the masses run from about 0.12 to 1.7 or more, so one mass stands for them only roughly.", "The lowest vibration at Γ, at 18 cm⁻¹, is too near zero to tell whether the crystal would distort.", "With so narrow a calculated gap, ε∞ and a light band's mass can be far off, and the polarons' values with them."]}, "run_times": {"this_property": ["r²SCAN+rVV10 finite-difference Γ-point phonons with their ground state (8 atoms, 128 k-points): 27 s on 16 vCPUs (AMD EPYC).", "r²SCAN DFPT permittivity and Born charges with their ground state (8 atoms, 128 k-points, 784-point k-mesh for the field's response in a reduced basis): 80 s on 16 vCPUs (AMD EPYC).", "r²SCAN+rVV10 single point with band energies, 4 runs (8 atoms, 72 k-points): from 5 s (bands at 10 k-points) to 15 s (bands at 42 k-points) on 4 vCPUs, summing to 30 s.", "Together these used 31 vCPU-minutes."]}}